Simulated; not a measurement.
{"step": "cyclo[CH(SiH2)CHCHCHCH]* → cyclo[CH(SiH)CHCHCHCH]* + H*", "face": "CoSi(100)", "about": "Part of a network of reactions for the thermal atomic layer deposition of CoSi on itself. The slab was cut from the crystal at rev-vdW-DF2's lattice (a = 4.419 Å), and is 7.5 Å thick, with its lowest 50% of atoms held and Co and Si outermost. In rev-vdW-DF2 it had the lowest surface energy, by only 1 to 3%, of 29 endings of 6 low-index faces that aren't polar, each in its smallest cell, at chemical potentials midway between those of the film's equilibria with its two neighbouring solids. In rev-vdW-DF2's tests of this slab with Cl, CO and an adatom, a finer k-mesh than the energies' moved an energy of adsorption by up to 0.008 eV (0.5%), a wider cell (where the site was the same) by 0.005 eV (0.3%), and more held layers by 0.01 eV (0.7%), where the percentages are of those energies' mean size. The clean slab has no moment in rev-vdW-DF2, but r²SCAN+rVV10 has a magnetic state that is 20 meV an atom lower, which isn't used.", "method": "Plane-wave PAW DFT in our DFT code. rev-vdW-DF2 made the structures and vibrations, from starts that learned potentials proposed, and r²SCAN+rVV10, optB88-vdW and RPBE are single points on those structures. optB88-vdW is close kin to rev-vdW-DF2, so their agreement shows little, and RPBE has no dispersion, so it binds large fragments too weakly. A star marks what is adsorbed. Each fragment is alone in its cell on a clean face, where a film that grows is crowded and rough. Energies are electronic, with no zero-point energy unless they say so. The slab is Co48Si48, with its lowest 48 atoms held, in a cell of 1.17 nm² by 25 Å, with a dipole correction. Its k-mesh is 2×2 shifted for structures and 3×3 for energies, which are extrapolated from a Gaussian smearing of 0.2 eV. Each energy had a search for lower electronic states. rev-vdW-DF2's also tested for a magnet, and the other methods have spin only where it found one. Wavenumbers are with the slab held still, so by the reduced mass the stretch of a bond to one of its atoms is too low, by up to about half where that atom is much the lighter. Reactants and products are each at their lowest found, and apart, from runs that aren't among those timed here. Atoms count as bonded within 1.22 times the sum of their covalent radii plus 0.1 Å, and hollows of different stacking aren't told apart.", "search": "The learned potential PET-MAD began 18 scans and 40 guesses with the bonds half made, and refined the lowest, which it also tried at 24 other places. Another learned potential climbed from 32 copies of the lowest tops. DFT tried 3 of the lowest paths, and a lower one may exist. Moves between sites and conformers are taken to be faster than the step. One calculator jumped between all these structures, which is the likely cause of any warning on its trajectory's energy.", "known_errors": ["Against 15 barriers of small molecules on Ru, Rh, Ir and NiAl, derived from measurements (three are those of functionals that match molecular beams, one of them RPBE), the mean absolute error was 0.41 eV (46% of the mean size) in rev-vdW-DF2, 0.50 (55%) in r²SCAN+rVV10, 0.35 (39%) in optB88-vdW and 0.16 (18%) in RPBE. On average rev-vdW-DF2 put the 7 from the gas 0.56 eV (77%) too low, the 5 splittings on the surface 0.29 eV (31%) too low and the 3 recombinations 0.28 eV (22%) too high. In rev-vdW-DF2, 29 differences between them of over 0.2 eV (0.87 on average) were 58% off, and 86% had the right sign. So rev-vdW-DF2 missed our pass mark (0.2 eV and 25%, with differences under 50% off and 85% right in sign). RPBE met it. Trends between faces are barely tested. No measured case had a halogen, a precursor or a large ligand, or was on Mo or a silicide.", "A random 162 steps were searched again on PET-MAD alone, about three times as hard and from another seed. In rev-vdW-DF2 its top was over 0.1 eV lower (about 14% of a typical barrier) in 24, and that much higher in 11. Only 10 of the lower ones were converged saddles that lead to the products, and those were at most 0.5 eV lower.", "As a test of the program alone, VASP made r²SCAN+rVV10 single points on the same structures for 1099 steps of smaller fragments without spin. Its barriers differed from our DFT code's by a mean 0.004 eV (0.6% of their mean size), and by at most 0.03."], "outcome": "The top is a saddle that was converged on DFT's forces, with a negative curvature along its mode. DFT relaxations from its two sides gave the structures before and after it. Those could stop at 0.05 eV/Å, so either may be a shelf and no true minimum.", "top_above_the_reactants_eV": {"rev-vdW-DF2": 0.28, "r²SCAN+rVV10": 0.32, "optB88-vdW": 0.22, "RPBE": 0.1, "range": "0.22 eV, 96% of their mean size (0.10 eV without RPBE)"}, "reaction_energy_eV": {"rev-vdW-DF2": 0.32, "r²SCAN+rVV10": 0.36, "optB88-vdW": 0.36, "RPBE": 0.32, "range": "0.04 eV, 12% of their mean size (0.04 eV without RPBE)", "signs": "agree"}, "rates": {"about": "By transition-state theory, at kT/h over the highest in free energy of the top and the two sides, with no tunnelling, diffusion or count of equivalent paths. Where two fragments meet, a constant is per site, and is to be multiplied by both coverages. The adsorbate's atoms vibrate harmonically on a rigid slab, with imaginary modes and those under 50 cm⁻¹ raised to that, which understates the entropy of what is loosely bound.", "°C": [200, 300, 400], "forward": {"rev-vdW-DF2_zero_point_change_to_the_top_eV": -0.07, "rev-vdW-DF2_prefactor_over_the_top_at_300_°C_per_s": "8.0e+13", "log10_rate_constant_per_s": {"rev-vdW-DF2": [10.2, 10.8, 11.2], "r²SCAN+rVV10": [9.8, 10.5, 11.0], "optB88-vdW": [9.8, 10.5, 11.0], "RPBE": [10.2, 10.8, 11.3], "range": [0.4, 0.3, 0.3], "range_without_RPBE": [0.4, 0.3, 0.2]}}, "backward": "In every method its free energy only falls, so it's at the theory's ceiling of kT/h, about 1e13 per s."}, "in_rev-vdW-DF2": {"apart": {"cyclo[CH(SiH2)CHCHCHCH]*": "Si to 2 Co and 3 Si; H to 1 Co; C to 1 Co (×3); C to 1 Si", "H*": "H to 1 Co and 1 Si", "cyclo[CH(SiH)CHCHCHCH]*": "Si to 2 Co and 3 Si; H to 1 Co; C to 1 Co (×3); C to 1 Si"}, "along_the_path": {"before": {"eV_against_the_top_on_the_structures_mesh": -0.1, "parting_Si1–H3_Å": 1.77, "bonded": "Si to 2 Co and 2 Si; H to 1 Co; C to 1 Co; C to 1 Co and 1 Si"}, "top": {"eV_against_the_top_on_the_structures_mesh": 0.0, "parting_Si1–H3_Å": 2.54, "bonded": "Si to 2 Co and 3 Si; H to 1 Co; C to 1 Co; C to 1 Co and 1 Si"}, "after": {"eV_against_the_top_on_the_structures_mesh": 0.0, "parting_Si1–H3_Å": 2.71, "bonded": "Si to 2 Co and 3 Si; H to 1 Co and 1 Si; C to 1 Co; C to 1 Co and 1 Si"}}, "at_the_top": {"bonds_to_the_slab_Å": {"Si1–Co(s)": [2.23, 2.38], "Si1–Si(s)": [2.7, 2.77, 2.9], "H3–Co(s)": [1.54], "C10–Co(s)": [2.04], "C12–Co(s)": [2.18], "C12–Si(s)": [2.38]}, "own_bonds_Å": {"Si1–H2": 1.51, "Si1–C4": 1.92, "C4–C6": 1.5, "C6–C8": 1.36, "C8–C10": 1.46, "C4–C12": 1.52, "C10–C12": 1.46}, "bader_charge_e": -0.17, "bader_charges_e": {"Si1": 1.55, "C4": -0.59, "C6": -0.05, "C8": -0.03, "C10": -0.12, "C12": -0.24}, "work_function_eV": {"clean": 4.79, "with_it": 4.29}, "d_band_centre_of_the_bonded_atoms_when_clean_eV": -1.15, "largest_move_of_a_slab_atom_Å": 0.22, "wavenumbers_cm-1": "245i 73 104 134 169 214 259 300 350 436 442 543 580 642 730 749 766 805 871 895 915 949 959 995 1022 1034 1090 1174 1230 1285 1337 1522 1745 2052 2905 3017 3037 3096 3116", "structure_Å": "Si1 0.00 0.00 1.42; H2 1.25 0.27 2.22; H3 0.23 -2.53 1.35; C4 -1.44 0.40 2.63; H5 -1.29 -0.27 3.50; C6 -1.43 1.85 3.00; H7 -0.55 2.36 3.40; C8 -2.62 2.43 2.69; H9 -2.87 3.48 2.82; C10 -3.54 1.44 2.12; H11 -4.60 1.47 2.36; C12 -2.81 0.19 2.01; H13 -3.35 -0.74 2.22; Co(s) -0.57 0.70 -0.77; Si(s) 1.59 -0.23 -0.75; Si(s) 1.01 2.34 0.03; Si(s) -2.18 -0.86 -0.04; Co(s) 0.00 -1.75 0.04; Co(s) -3.15 1.25 0.13"}}, "notes": ["In rev-vdW-DF2, r²SCAN+rVV10, optB88-vdW, RPBE the top lies below the reactants or the products, so the barrier is only the rise to the higher of those."], "run_times": ["a search for a fragment's poses with the learned potential PET-MAD (109 atoms): 886 s on 16 vCPUs (AMD EPYC).", "a search for a step's saddles with the learned potential PET-MAD (109 atoms): 1,380 s on 16 vCPUs (AMD EPYC).", "rev-vdW-DF2 search for a saddle and its ends in our DFT code, with the learned potential PET-MAD choosing the steps, 2 runs (109 atoms): 423 to 1,283 s each on 16 vCPUs (AMD EPYC).", "rev-vdW-DF2 relaxation of a slab in our DFT code (96 atoms): 26 s on 16 vCPUs (AMD EPYC).", "rev-vdW-DF2 single point on a slab in our DFT code, with a search for lower electronic states, 3 runs (96 to 109 atoms): 18 to 728 s each on 16 vCPUs (AMD EPYC).", "r²SCAN+rVV10 single point on a slab in our DFT code, with a search for lower electronic states, 2 runs (96 to 109 atoms): 173 to 193 s each on 16 vCPUs (AMD EPYC).", "optB88-vdW single point on a slab in our DFT code, with a search for lower electronic states, 2 runs (96 to 109 atoms): 42 to 76 s each on 16 vCPUs (AMD EPYC).", "RPBE single point on a slab in our DFT code, with a search for lower electronic states, 2 runs (96 to 109 atoms): 36 to 70 s each on 16 vCPUs (AMD EPYC).", "searches for saddles and their ends with a learned potential, and not DFT (109 atoms): 37 s on one shared H100.", "rev-vdW-DF2 force constants of an adsorbate by finite differences in our DFT code, 3 runs (109 atoms): 597 to 776 s each on 16 vCPUs (AMD EPYC)."]}